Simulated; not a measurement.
{"film": "amorphous GeO₂", "gas": "H₂", "method": "Plane-wave PAW DFT in VASP 6.6.1, at Γ, in fixed periodic cells with one neutral molecule or atom of the gas. The learned potential PET-MAD-S 1.6, with D3, proposed the sites and paths, and chose the optimiser's steps. Any structure here was then relaxed on r²SCAN+rVV10's own forces, with a cutoff of 400 eV and VASP's standard PAW datasets for most non-metals. Those settings also gave the vibrations, and leave multiple bonds such as N₂'s about 1% too long. Energies are single points at those structures, with more accurate datasets and a cutoff of 600 eV, in r²SCAN+rVV10, rev-vdW-DF2, PBE0-D3(BJ) and r²SCAN. The last lacks long-range dispersion, and any of them may prefer another site or path than the first's. Spin is assumed to be absent. Energies have no zero-point or thermal term, unless they say so.", "cells": "The film is modelled by 6 periodic cells, with no surface, which were chosen from 11 for a low energy and a wide gap. First the learned potential PET-MAD-S 1.6 quenched them from the melt at a median of about 60 K/ps, with springs to keep hot anions from pairing. r²SCAN, in an earlier build of our DFT code, then aged each by keeping whichever of over 100 local disturbances lowered it, and r²SCAN+rVV10 relaxed it to zero stress. This case tried 5 of them, with their atoms relaxed again in VASP.", "check_against_measurements": "This case has no verdict of its own. r²SCAN+rVV10's medians, with zero-point energy, were compared with measurements by marks that were set beforehand. For He, Ne, H₂, O₂, Ar and N₂ in plain, melt-quenched amorphous SiO₂ they're 0.07 eV from silica glass's heats of solution on average, and five bind too strongly. That passes the mark of 0.1 eV, but is 64% of their mean size, so it shows little more than that they're small. SiO₂ of ordinary density that was built by bond switching does the same.", "known_errors": "These are in r²SCAN+rVV10, with percentages of the values' mean size. A case's cells scatter by 0.12 eV (33%) on average, as a standard deviation, so a median of five is itself rough. In cells of 22 films, nearly all of light elements, eight k-points, relaxing at the final settings, or single points in a second code (our DFT code) each moved the value by at most 0.006 eV (under 2%) on average, as did eight copies of the cell with one molecule, in the learned potential. A harder search from another seed found a site more than 0.05 eV lower in 1 of 30 cells, by 0.38 eV (57% of that one).", "film_alone": {"atoms_in_a_cell": {"Ge": 36, "O": 72}, "density_g_per_cm3": 3.62, "median_gap_at_Γ_eV": {"r²SCAN+rVV10": 3.68, "rev-vdW-DF2": 3.05, "PBE0-D3(BJ)": 5.77, "r²SCAN": 3.72}}, "definitions": "A cell's energy of solution is that of moving one molecule or atom from the vacuum to the lowest site found in that cell, and is negative where it binds. The gas has to stay whole, with no new covalent bond, though it may bind to a metal's ion, and H₂O, NH₃, HF and H₂ to any cation. The potential relaxed it from dozens of starts in each cell, and r²SCAN+rVV10 from the lowest few of those. A real film also has rare sites that cells so small lack, which could hold the first of a gas more tightly. The gas's vibrations are harmonic, with the film held. One whose force constant is negative or under 0.05 eV/Å² is listed as soft, and is raised to that wherever it's used. The film's strain energy is that of its atoms as they stand, with the gas taken away, minus the relaxed film's. Two of the film's atoms count as bonded up to 0.33 Å beyond their covalent radii's sum, but not a metal to a metal, Si or Ge, nor two cations that only share an edge. A bond is listed as broken or made only if their distance also changes by more than 0.5 Å.", "cells_with_a_value": 5, "free_gas_in_r²SCAN+rVV10": {"bonds_Å": [0.742], "wavenumbers_per_cm": [4400]}, "median_energy_of_solution_eV": {"r²SCAN+rVV10": -0.15, "rev-vdW-DF2": -0.13, "PBE0-D3(BJ)": -0.14, "r²SCAN": -0.06}, "methods_with_dispersion_agree": {"on_the_sign": true, "spread_eV": 0.02, "as_a_percent_of_r²SCAN+rVV10's": 13}, "r²SCAN+rVV10's_median_with_the_gas's_zero-point_energy_eV": -0.07, "by_cell": {"cell 1": {"energy_above_the_free_gas_eV": {"r²SCAN+rVV10": -0.15, "rev-vdW-DF2": -0.13, "PBE0-D3(BJ)": -0.15, "r²SCAN": -0.06}, "r²SCAN+rVV10": {"zero-point_energy_above_the_free_gas's_eV": 0.08, "gas's_wavenumbers_per_cm": [140, 210, 280, 320, 370, 4330], "gas's_bonds_Å": [0.748], "nearest_contacts_Å": "H···O 2.75, H···O 2.77, H···O 2.82, H···O 2.84, H···O 2.93, H···O 3.01", "gas's_Bader_charge": 0.01, "from_its_centre_to_the_untouched_film's_nearest_atom_Å": 2.89, "film's_largest_move_Å": "O 0.07", "film's_strain_energy_eV": 0.0, "film's_bonds_changed": "none", "gas's_atoms_from_its_centre_Å": "H -0.37 0.07 -0.03; H 0.37 -0.07 0.03", "film's_atoms_within_4_Å_of_that_centre": "O -1.12 2.67 -0.61; O 1.11 -2.22 1.69; O -2.72 0.52 1.31; O -2.05 -2.28 -0.46; O 0.66 -2.90 -0.93; O 2.78 0.72 -1.23; O 1.50 2.79 0.55; O -0.84 -1.43 -2.82; Ge -0.18 3.28 0.73; Ge -0.91 -2.77 -1.70; Ge -0.89 2.39 -2.31; O 0.73 1.93 -2.81; O -1.01 2.70 2.16; Ge 2.14 0.92 -2.85; O -1.97 1.13 -2.90; Ge 0.63 -3.60 0.69; Ge -2.42 1.73 2.56; O 1.88 -0.73 -3.43"}}, "cell 2": {"energy_above_the_free_gas_eV": {"r²SCAN+rVV10": -0.11, "rev-vdW-DF2": -0.12, "PBE0-D3(BJ)": -0.12, "r²SCAN": -0.04}, "r²SCAN+rVV10": {"zero-point_energy_above_the_free_gas's_eV": 0.06, "gas's_wavenumbers_per_cm": ["soft", 130, 170, 190, 330, 4360], "gas's_bonds_Å": [0.746], "nearest_contacts_Å": "H···O 2.83, H···O 2.94, H···O 3.12, H···O 3.13, H···O 3.20, H···Ge 3.20", "gas's_Bader_charge": 0.0, "from_its_centre_to_the_untouched_film's_nearest_atom_Å": 3.03, "film's_largest_move_Å": "O 0.06", "film's_strain_energy_eV": 0.0, "film's_bonds_changed": "none", "gas's_atoms_from_its_centre_Å": "H 0.08 -0.01 0.36; H -0.08 0.01 -0.36", "film's_atoms_within_4_Å_of_that_centre": "O -1.50 -1.67 2.02; O 0.76 -2.11 -2.22; O 0.35 -3.11 0.47; O 2.74 -1.66 -0.25; Ge -1.37 -2.84 0.71; O -2.09 -2.35 -0.80; Ge 1.51 -2.77 -0.80; O -0.93 3.64 0.21"}}, "cell 3": {"energy_above_the_free_gas_eV": {"r²SCAN+rVV10": -0.13, "rev-vdW-DF2": -0.11, "PBE0-D3(BJ)": -0.12, "r²SCAN": -0.03}, "r²SCAN+rVV10": {"zero-point_energy_above_the_free_gas's_eV": 0.07, "gas's_wavenumbers_per_cm": ["soft", 150, 200, 260, 400, 4340], "gas's_bonds_Å": [0.747], "nearest_contacts_Å": "H···O 2.69, H···O 2.72, H···O 2.74, H···O 2.89, H···O 2.97, H···O 3.04", "gas's_Bader_charge": 0.01, "from_its_centre_to_the_untouched_film's_nearest_atom_Å": 2.91, "film's_largest_move_Å": "O 0.06", "film's_strain_energy_eV": 0.01, "film's_bonds_changed": "none", "gas's_atoms_from_its_centre_Å": "H 0.09 0.24 -0.27; H -0.09 -0.24 0.27", "film's_atoms_within_4_Å_of_that_centre": "O -1.22 2.61 0.74; O 0.51 -2.39 -1.69; O 1.47 2.59 -0.15; O 0.60 0.21 -2.92; O -0.14 -2.84 1.13; O 2.44 -1.67 1.15; Ge 1.50 -1.26 -2.58; Ge 0.43 2.99 1.18; O -2.92 1.29 -0.99; O -1.94 -1.16 -2.51; Ge -1.98 2.75 -0.84; O 1.06 2.19 2.63; O -0.75 2.88 -2.08; O 3.02 -1.12 -1.75; Ge -1.12 -2.69 -2.25; Ge 1.42 -2.82 1.92; Ge 3.56 -1.17 -0.08; O 3.68 0.47 0.48"}}, "cell 4": {"energy_above_the_free_gas_eV": {"r²SCAN+rVV10": -0.15, "rev-vdW-DF2": -0.13, "PBE0-D3(BJ)": -0.14, "r²SCAN": -0.06}, "r²SCAN+rVV10": {"zero-point_energy_above_the_free_gas's_eV": 0.08, "gas's_wavenumbers_per_cm": [130, 170, 190, 350, 510, 4300], "gas's_bonds_Å": [0.75], "nearest_contacts_Å": "H···O 2.52, H···O 2.68, H···Ge 2.75, H···O 2.83, H···O 2.90, H···O 3.04", "gas's_Bader_charge": 0.01, "from_its_centre_to_the_untouched_film's_nearest_atom_Å": 2.72, "film's_largest_move_Å": "O 0.08", "film's_strain_energy_eV": 0.01, "film's_bonds_changed": "none", "gas's_atoms_from_its_centre_Å": "H -0.30 -0.01 0.23; H 0.30 0.01 -0.23", "film's_atoms_within_4_Å_of_that_centre": "O 0.90 1.94 -1.73; Ge 0.86 -1.99 1.75; O 0.75 -2.75 0.18; O -0.63 -1.47 2.46; O -2.07 -1.88 -1.39; O 3.02 0.92 0.22; O 2.04 -0.83 2.27; Ge -0.66 2.72 -1.84; O -1.12 3.19 -0.22; O 2.30 -1.85 -1.88; O -1.75 1.59 -2.64; O -1.46 1.02 3.21; O -3.61 0.41 -0.53; Ge 3.31 0.28 1.82"}}, "cell 5": {"energy_above_the_free_gas_eV": {"r²SCAN+rVV10": -0.16, "rev-vdW-DF2": -0.15, "PBE0-D3(BJ)": -0.17, "r²SCAN": -0.07}, "r²SCAN+rVV10": {"zero-point_energy_above_the_free_gas's_eV": 0.06, "gas's_wavenumbers_per_cm": ["soft", 130, 210, 260, 320, 4330], "gas's_bonds_Å": [0.748], "nearest_contacts_Å": "H···O 2.75, H···O 2.87, H···O 2.94, H···O 3.00, H···O 3.27, H···O 3.33", "gas's_Bader_charge": 0.0, "from_its_centre_to_the_untouched_film's_nearest_atom_Å": 3.01, "film's_largest_move_Å": "O 0.03", "film's_strain_energy_eV": 0.0, "film's_bonds_changed": "none", "gas's_atoms_from_its_centre_Å": "H -0.02 0.37 0.05; H 0.02 -0.37 -0.05", "film's_atoms_within_4_Å_of_that_centre": "O -1.20 -2.33 -1.55; O 2.20 2.08 -0.56; O -1.79 2.71 -0.14; O 1.56 -2.41 -1.61; O -1.83 0.39 -2.74; O 0.83 -0.25 -3.28; Ge -2.35 -1.22 -2.27; O 0.08 2.52 -2.41; Ge -0.32 1.06 -3.35; O -2.80 1.18 1.92; Ge 2.19 -1.19 -2.73; Ge 3.56 0.97 -0.79; O -0.54 0.32 3.76; O 3.78 0.14 0.75; O -3.62 -1.04 -1.08; Ge 0.12 -3.24 -2.21; Ge 1.75 2.95 -2.02; O 3.47 -0.37 -1.94"}}}, "run_times": ["r²SCAN+rVV10 relaxation and vibrations of the free gas, in VASP (2 atoms): 198 s on 16 vCPUs (AMD EPYC).", "single points in r²SCAN+rVV10, then rev-vdW-DF2, then r²SCAN, then PBE0-D3(BJ), in VASP, 16 runs (2 to 110 atoms): 162 to 5,376 s each on 16 vCPUs (AMD EPYC, Intel Xeon).", "r²SCAN+rVV10 relaxation of the film alone, in VASP, 7 runs (108 atoms): 609 to 1,528 s each on 16 vCPUs (AMD EPYC, Intel Xeon).", "the search for sites and paths with the learned potential PET-MAD-S 1.6, 5 runs (110 atoms): 1,505 to 5,921 s each on 16 vCPUs (AMD EPYC, Intel Xeon).", "r²SCAN+rVV10 relaxation of the gas at a site, in VASP, 20 runs (110 atoms): 343 to 1,000 s each on 16 vCPUs (AMD EPYC, Intel Xeon).", "r²SCAN+rVV10 search for the saddle at a top, in VASP, 29 runs (110 atoms): 584 to 4,029 s each on 16 vCPUs (AMD EPYC, Intel Xeon).", "r²SCAN+rVV10 relaxations from both sides of the highest top, in VASP, 5 runs (110 atoms): 2,212 to 4,282 s each on 16 vCPUs (AMD EPYC, Intel Xeon).", "single points in r²SCAN+rVV10, in VASP, 10 runs (108 atoms): 441 to 1,354 s each on 16 vCPUs (AMD EPYC, Intel Xeon).", "r²SCAN+rVV10 vibrations of the gas in the held film, in VASP, 10 runs (110 atoms): 1,008 to 2,310 s each on 16 vCPUs (AMD EPYC, Intel Xeon)."]}